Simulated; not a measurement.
{"formula": "TlSrAsS4", "space_group": "P2_1/m", "property": "effective masses", "method": {"name": "r²SCAN+rVV10 without spin–orbit coupling or phonons, as the bare bands' conductivity masses, averaged over each edge's carriers at 300 K", "program": "The DFT code and BoltzTraP2 26.3.1", "known_error": "In our tests against HSE06 with spin–orbit coupling, r²SCAN's mean masses were 8% off for the electrons of 12 semiconductors and 13% off for the holes of nine, which were mostly too light."}, "notes": ["A carrier's mass is the harmonic mean over directions.", "The distance to the next band is the least at one k-point, among the states within 0.1 eV of the edge.", "Spin–orbit coupling on its heavy atoms can change the masses markedly.", "Coordinates of k are in the reciprocal axes of the conventional cell.", "The remaining notes are on the crystal's structure and ground state.", "The gap in r²SCAN+rVV10 is typically 20 to 30% too narrow, by our tests."], "values": {"electron_mass_mₑ": 0.71, "electron_masses_by_direction_mₑ": {"along b": 0.54, "at 5° from c": 0.71, "at 5° from the normal to the bc plane": 1.1}, "electron_density_of_states_mass_mₑ": 0.94, "effective_density_of_conduction_states_at_300_K_per_cm3": 2.3e+19, "conduction_bottom_at": "zone-boundary point k = (0.5, 0, −0.5)", "distance_to_the_next_conduction_band_eV": 0.28, "hole_mass_mₑ": 0.95, "hole_masses_by_direction_mₑ": {"along b": 0.7, "at 6° from the normal to the ab plane": 0.93, "at 6° from a": 1.5}, "hole_density_of_states_mass_mₑ": 1.5, "effective_density_of_valence_states_at_300_K_per_cm3": 4.6e+19, "valence_top_at": "near k = (0, 0.38, 0.5)", "distance_to_the_next_valence_band_eV": 0.0}, "structure": {"cell": {"a": 6.813, "b": 6.688, "c": 8.455, "beta": 107.26}, "sites": [["Tl", "2e", 0.2275, 0.25, 0.4299], ["Sr", "2e", 0.2616, 0.25, 0.9437], ["As", "2e", 0.7077, 0.25, 0.8002], ["S", "2e", 0.882, 0.25, 0.0623], ["S", "2e", 0.9005, 0.25, 0.6392], ["S", "4f", 0.4986, 0.0053, 0.2454]], "relaxed_in": "r²SCAN+rVV10", "starting_structure": "a calculated one from the Alexandria database"}, "ground_state": {"method": "r²SCAN+rVV10", "program": "dft", "energy_above_hull_meV_per_atom": 0, "magnetic_order": "none"}, "run_times": {"this_property": ["r²SCAN+rVV10 single point with band energies, 6 runs (14 atoms, 24 k-points): from 6 s (bands at 48 k-points) to 25 s (bands at 320 k-points) on 16 vCPUs, summing to 83 s.", "r²SCAN+rVV10 single point with band energies (14 atoms, 24 k-points, bands at 1 k-point): 6 s on 4 vCPUs (AMD EPYC).", "BoltzTraP2, band interpolation and Boltzmann transport (14 atoms, 7 bands, 657 irreducible k-points): 30 s on 4 vCPUs (AMD EPYC).", "Together these used 25 vCPU-minutes."]}}